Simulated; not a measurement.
{"formula": "Y2MgZrO", "space_group": "P4/mmm", "property": "optical response and colour of a metal", "method": {"name": "r²SCAN", "program": "dft", "known_error": "In our tests on 21 metals, its reflectance near 633 nm missed the measured one by 4 percentage points in the median, but by 19 to 28 in copper, TiN and AuAl₂, and in an earlier test by 38 in VN."}, "notes": ["The spectrum is that of independent particles, without local fields or spin–orbit coupling. The free electrons' damping isn't calculated, but taken as 0.1 eV. The transitions between bands are smeared by 0.1 eV, and their lifetimes, which would smooth peaks and dips, are left out.", "A reflectance is a flat surface's at normal incidence, and the colour is that of its mirror reflection in daylight. They and ε are means over polarisations. The film is free-standing and has that mean ε, and the sunlight is AM1.5G. The sphere is far smaller than the wavelength, and a value for a range is a mean over photon energy. The dip is the lowest clear local minimum from 390 to 750 nm, and its place is only rough.", "The lowest plasmon is taken as the first energy at which ε₁ rises through zero with an ε₂ under 2, or under 5 if that zero is sharp. The strongest peak of energy loss can lie far higher. Over 8 eV ε₁ often grazes zero, so the plasmon can be many eV wide, and another zero could have counted. Its energy hasn't been tested against measurement."], "values": {"unscreened_plasma_energy_of_free_electrons_eV": 3.85, "polarisation_of_plasmon_and_onset": "none, as they are those of the mean ε", "lowest_plasmon_eV": 8.14, "interband_onset_eV": null, "reflectance_percent": {"450 nm": 53, "550 nm": 52, "633 nm": 48, "650 nm": 49}, "permittivity_at_633_nm": {"ε1": 2.3, "ε2": 16}, "dip_in_reflectance": {"wavelength_nm": 610, "reflectance_percent": 48}, "interband_ε2": {"0.5 eV": 21, "0.75 eV": 30, "1 eV": 22, "1.25 eV": 17, "1.5 eV": 19, "2 eV": 16, "3 eV": 11, "5 eV": 4.5}, "colour_CIELAB": {"L*": 77, "a*": -4, "b*": -2, "C*": 5}, "sunlight_absorbed_by_an_opaque_piece_percent": 47, "daylight_through_a_10_nm_film_percent": 25, "width_of_hyperbolic_range_eV": 0.0, "absorption_of_a_small_sphere_in_water_um2_per_um3": {"400 to 700 nm": 18, "700 to 1350 nm": 7.0}, "mean_interband_ε2_from_800_to_2500_nm": 22}, "structure": {"cell": {"a": 4.81, "c": 4.533}, "sites": [["Y", "2e", 0, 0.5, 0.5], ["Mg", "1a", 0, 0, 0], ["Zr", "1c", 0.5, 0.5, 0], ["O", "1d", 0.5, 0.5, 0.5]], "relaxed_in": "r²SCAN", "starting_structure": "a calculated one from the Alexandria database"}, "ground_state": {"method": "r²SCAN", "program": "dft", "energy_above_hull_meV_per_atom": 132, "magnetic_order": "none"}, "notes_on_the_results": {"notes": ["The free electrons' plasma energy is 3.85 eV (3.8 across c and 3.9 along c). The mean ε₁ first rises through zero at 1.21 eV, but with an ε₂ of 18 that is too damped to count as a plasmon. The lowest zero that is sharp, or has little loss, is the plasmon at 8.14 eV. By axis, the lowest plasmons are: 7.87 eV (a zero at 1.25 eV is too damped) across c and none under 8 eV (a zero at 1.14 eV is too damped) along c.", "Up to 8 eV, the mean ε₂ of the transitions between bands has a local peak of 32 at 0.8 eV. It is already over 1 at 0.3 eV, the lowest energy that is looked at, so no onset is given. A clear window, in which it stays under 1 just above the plasmon, is looked for only where the plasmon lies under 5 eV.", "At 633 nm, depending on the polarisation, it reflects 47% across c and 50% along c, a contrast of 3 points.", "Between 0.5 and 5 eV, a small sphere of it in water absorbs with its most prominent peak at 4.44 eV, where its cross-section for each volume is 110 μm² per μm³ and ε is −3.0 + 4.0i for the polarisation that absorbs most. The sphere's plasmon needs ε₁ near −3.5 and a small ε₂.", "From 4.69 eV to 4.98 eV, ε₁ is negative for one polarisation and positive for another, and that is the widest of several such stretches. But to count as hyperbolic it has to be larger in size than ε₂ in both, and no such range is 0.05 eV wide. Within that stretch it comes nearest at 4.84 eV, where ε is −1.2 + 4.0i across c and 0.30 + 4.9i along c."]}, "run_times": {"this_property": ["r²SCAN single point with independent-particle optics (5 atoms, 588 k-points, 294-point k-mesh for the optics, 72 bands, k·p interpolation between the k-points): 20 s on 4 vCPUs (AMD EPYC)."]}}